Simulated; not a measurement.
{"step": "Ru(cyclo[CCHCHCHCH])* → Ru* + cyclo[CCHCHCHCH]*", "face": "RuAl(100)", "about": "Part of a network of reactions for the thermal atomic layer deposition of RuAl on itself. The slab was cut from the crystal at rev-vdW-DF2's lattice (a = 2.993 Å), and is 8.8 Å thick, with its lowest 57% of atoms held and Al outermost. In rev-vdW-DF2 it had the lowest surface energy of 8 endings of 5 low-index faces that aren't polar, each in its smallest cell, at chemical potentials midway between those of the film's equilibria with its two neighbouring solids. In rev-vdW-DF2's tests of this slab with Cl, CO and an adatom, a finer k-mesh than the energies' moved an energy of adsorption by up to 0.02 eV (0.9%), a wider cell (where the site was the same) by 0.02 eV (0.9%), and more held layers by 0.02 eV (1.2%), where the percentages are of those energies' mean size.", "method": "Plane-wave PAW DFT in our DFT code. rev-vdW-DF2 made the structures and vibrations, from starts that learned potentials proposed, and r²SCAN+rVV10, optB88-vdW and RPBE are single points on those structures. optB88-vdW is close kin to rev-vdW-DF2, so their agreement shows little, and RPBE has no dispersion, so it binds large fragments too weakly. A star marks what is adsorbed. Each fragment is alone in its cell on a clean face, where a film that grows is crowded and rough. Energies are electronic, with no zero-point energy unless they say so. The slab is Al48Ru36, with its lowest 48 atoms held, in a cell of 1.07 nm² by 27.5 Å, with a dipole correction. Its k-mesh is 2×2 shifted for structures and 3×3 for energies, which are extrapolated from a Gaussian smearing of 0.2 eV. Each energy had a search for lower electronic states. rev-vdW-DF2's also tested for a magnet, and the other methods have spin only where it found one. Wavenumbers are with the slab held still, so by the reduced mass the stretch of a bond to one of its atoms is too low, by up to about half where that atom is much the lighter. Reactants and products are each at their lowest found, and apart, from runs that aren't among those timed here. Atoms count as bonded within 1.22 times the sum of their covalent radii plus 0.1 Å, and hollows of different stacking aren't told apart.", "search": "The learned potential PET-MAD began 32 scans, and refined the lowest, which it also tried at 24 other places. Another learned potential climbed from 32 copies of the lowest tops. DFT tried 2 of the lowest paths, and a lower one may exist. Moves between sites and conformers are taken to be faster than the step. One calculator jumped between all these structures, which is the likely cause of any warning on its trajectory's energy.", "known_errors": ["Against 15 barriers of small molecules on Ru, Rh, Ir and NiAl, derived from measurements (three are those of functionals that match molecular beams, one of them RPBE), the mean absolute error was 0.41 eV (46% of the mean size) in rev-vdW-DF2, 0.50 (55%) in r²SCAN+rVV10, 0.35 (39%) in optB88-vdW and 0.16 (18%) in RPBE. On average rev-vdW-DF2 put the 7 from the gas 0.56 eV (77%) too low, the 5 splittings on the surface 0.29 eV (31%) too low and the 3 recombinations 0.28 eV (22%) too high. In rev-vdW-DF2, 29 differences between them of over 0.2 eV (0.87 on average) were 58% off, and 86% had the right sign. So rev-vdW-DF2 missed our pass mark (0.2 eV and 25%, with differences under 50% off and 85% right in sign). RPBE met it. Trends between faces are barely tested. No measured case had a halogen, a precursor or a large ligand, or was on Mo or a silicide.", "In all 26 whole reactions that were checked against tabulated enthalpies (of metal halides, carbonyls and RuO₄), all four methods put the way from the gaseous precursor to the film too far uphill, by a mean 1.6 to 1.9 eV a molecule (47% to 57% of the mean size). Their spread doesn't show this error, and how it's shared among the steps is unknown.", "A random 162 steps were searched again on PET-MAD alone, about three times as hard and from another seed. In rev-vdW-DF2 its top was over 0.1 eV lower (about 14% of a typical barrier) in 24, and that much higher in 11. Only 10 of the lower ones were converged saddles that lead to the products, and those were at most 0.5 eV lower.", "As a test of the program alone, VASP made r²SCAN+rVV10 single points on the same structures for 1099 steps of smaller fragments without spin. Its barriers differed from our DFT code's by a mean 0.004 eV (0.6% of their mean size), and by at most 0.03."], "outcome": "The top is a saddle that was converged on DFT's forces, with a negative curvature along its mode. DFT relaxations from its two sides gave the structures before and after it. Those could stop at 0.05 eV/Å, so either may be a shelf and no true minimum. It's the highest point of a path of several stages, not all of which DFT followed.", "top_above_the_reactants_eV": {"rev-vdW-DF2": 1.33, "r²SCAN+rVV10": 1.61, "optB88-vdW": 1.17, "RPBE": 1.25, "range": "0.44 eV, 33% of their mean size (0.44 eV without RPBE)"}, "reaction_energy_eV": {"rev-vdW-DF2": 0.87, "r²SCAN+rVV10": 1.19, "optB88-vdW": 0.71, "RPBE": 0.74, "range": "0.48 eV, 55% of their mean size (0.48 eV without RPBE)", "signs": "agree"}, "rates": {"about": "By transition-state theory, at kT/h over the highest in free energy of the top and the two sides, with no tunnelling, diffusion or count of equivalent paths. Where two fragments meet, a constant is per site, and is to be multiplied by both coverages. The adsorbate's atoms vibrate harmonically on a rigid slab, with imaginary modes and those under 50 cm⁻¹ raised to that, which understates the entropy of what is loosely bound.", "°C": [200, 300, 400], "forward": {"rev-vdW-DF2_zero_point_change_to_the_top_eV": -0.07, "rev-vdW-DF2_prefactor_over_the_top_at_300_°C_per_s": "1.3e+13", "log10_rate_constant_per_s": {"rev-vdW-DF2": [-0.4, 2.1, 3.7], "r²SCAN+rVV10": [-3.4, -0.4, 1.6], "optB88-vdW": [1.3, 3.4, 4.9], "RPBE": [0.4, 2.7, 4.3], "range": [4.7, 3.8, 3.3], "range_without_RPBE": [4.7, 3.8, 3.3]}}, "backward": {"rev-vdW-DF2_zero_point_change_to_the_top_eV": -0.01, "rev-vdW-DF2_prefactor_over_the_top_at_300_°C_per_s": "4.6e+12", "log10_rate_constant_per_s": {"rev-vdW-DF2": [7.9, 8.8, 9.4], "r²SCAN+rVV10": [8.3, 9.1, 9.7], "optB88-vdW": [7.8, 8.7, 9.3], "RPBE": [7.4, 8.3, 9.0], "range": [0.9, 0.8, 0.7], "range_without_RPBE": [0.5, 0.4, 0.4]}}}, "in_rev-vdW-DF2": {"apart": {"Ru(cyclo[CCHCHCHCH])*": "Ru to 4 Al and 1 Ru; C to 1 Al", "Ru*": "Ru to 4 Al and 1 Ru", "cyclo[CCHCHCHCH]*": "C to 1 Al (×3)"}, "along_the_path": {"before": {"eV_against_the_top_on_the_structures_mesh": -0.43, "parting_Ru1–C2_Å": 2.08, "bonded": "Ru to 4 Al and 1 Ru; C to 1 Al (×2)"}, "top": {"eV_against_the_top_on_the_structures_mesh": 0.0, "parting_Ru1–C2_Å": 2.95, "bonded": "Ru to 4 Al and 1 Ru; C to 1 Al (×3)"}, "after": {"eV_against_the_top_on_the_structures_mesh": -0.04, "parting_Ru1–C2_Å": 3.42, "bonded": "Ru to 4 Al and 1 Ru; C to 1 Al (×3)"}}, "at_the_top": {"bonds_to_the_slab_Å": {"Ru1–Al(s)": [2.45, 2.46, 2.46, 2.47], "Ru1–Ru(s)": [2.95], "C2–Al(s)": [2.05], "C3–Al(s)": [2.34], "C9–Al(s)": [2.39]}, "own_bonds_Å": {"C2–C3": 1.44, "C3–C5": 1.44, "C5–C7": 1.4, "C2–C9": 1.44, "C7–C9": 1.44}, "bader_charge_e": -3.18, "bader_charges_e": {"Ru1": -1.78, "C2": -0.57, "C3": -0.36, "C5": -0.12, "C7": -0.12, "C9": -0.33}, "work_function_eV": {"clean": 3.36, "with_it": 3.83}, "d_band_centre_of_the_bonded_atoms_when_clean_eV": -1.24, "largest_move_of_a_slab_atom_Å": 0.24, "wavenumbers_cm-1": "42i 64 114 128 151 162 188 222 290 564 612 637 722 751 820 829 854 980 984 1037 1094 1122 1259 1295 1352 1411 3022 3023 3096 3113", "structure_Å": "Ru1 0.00 0.00 1.54; C2 -2.86 -0.59 1.98; C3 -3.44 -1.87 2.26; H4 -2.86 -2.79 2.41; C5 -4.79 -1.70 2.72; H6 -5.47 -2.48 3.06; C7 -5.07 -0.33 2.72; H8 -6.00 0.14 3.06; C9 -3.89 0.36 2.27; H10 -3.72 1.44 2.39; Ru(s) 0.08 0.02 -1.41; Al(s) -1.97 -0.39 0.14; Al(s) 0.45 -1.96 0.11; Al(s) -0.34 1.98 0.11; Al(s) 2.05 0.41 0.22; Al(s) -3.64 -2.77 0.11; Al(s) -4.45 1.16 0.09"}}, "run_times": ["a search for a fragment's poses with the learned potential PET-MAD (94 atoms): 674 s on 16 vCPUs (AMD EPYC).", "a search for a step's saddles with the learned potential PET-MAD (94 atoms): 1,458 s on 16 vCPUs (Intel Xeon).", "rev-vdW-DF2 search for a saddle and its ends in our DFT code, with the learned potential PET-MAD choosing the steps (94 atoms): 950 s on 16 vCPUs (AMD EPYC).", "rev-vdW-DF2 relaxation of a slab in our DFT code (84 atoms): 28 s on 16 vCPUs (AMD EPYC).", "rev-vdW-DF2 single point on a slab in our DFT code, with a search for lower electronic states, 3 runs (84 to 94 atoms): 16 to 336 s each on 16 vCPUs (AMD EPYC).", "r²SCAN+rVV10 single point on a slab in our DFT code, with a search for lower electronic states, 2 runs (84 to 94 atoms): 105 to 216 s each on 16 vCPUs (AMD EPYC).", "optB88-vdW single point on a slab in our DFT code, with a search for lower electronic states, 2 runs (84 to 94 atoms): 30 to 88 s each on 16 vCPUs (AMD EPYC).", "RPBE single point on a slab in our DFT code, with a search for lower electronic states, 2 runs (84 to 94 atoms): 25 to 95 s each on 16 vCPUs (AMD EPYC).", "searches for saddles and their ends with a learned potential, and not DFT (94 atoms): 10 s on one shared H100.", "rev-vdW-DF2 force constants of an adsorbate by finite differences in our DFT code, 2 runs (94 atoms): 520 to 647 s each on 16 vCPUs (AMD EPYC)."]}